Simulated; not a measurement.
{"formula": "Cu2InGaO4", "space_group": "P-3m1", "property": "point defect", "of": {"defect": "In vacancy"}, "method": {"name": "r²SCAN supercell at one k-point, searched from several starting structures in PBEsol, corrected for its size, and set against HSE06's band edges", "program": "VASP 6.6.1, with our DFT code for the band edges and the permittivity, and pydefect 0.10.1 for the correction", "known_error": "This sort of defect wasn't checked systematically, but donors' levels deeper than 0.1 eV were 0.4 eV from measured ones on average, and anion vacancies' 0.6 eV, and localised holes were up to 0.8 eV too deep; formation energies were 0.5 eV off for Schottky and Frenkel pairs, nearly all in halides, and a like calculation of neutral oxygen vacancies was 0.8 eV off."}, "notes": ["Charges from +1 to −3 were calculated, in a supercell of 96 atoms whose images lie 10.9 Å apart. There, at one mean-value k-point, away from Γ, VASP relaxed 22 defect structures with PBEsol, and then, with r²SCAN, the best at each charge that the defect held. A relaxation stops, often at its first step in the second functional, once it is predicted to gain under 4 meV more in the first or 8 meV in the second, and that gain is counted. One that runs out of steps may have up to 50 meV left. The size correction (after Kumagai and Oba) uses a static permittivity of 6.7 to 11.0 by axis.", "At a charge of −1 or above, the vacancy's holes can bond the anions around it in many ways. So further starting structures brought those anions together, or moved one towards the empty site. The most promising new structures, if any, were also relaxed in r²SCAN, and count where it finds them clearly lower. A still lower one isn't ruled out.", "The remaining notes are on the crystal's structure and ground state.", "r²SCAN binds monovalent Cu in oxides too weakly against divalent Cu and the metal, by about 0.1 eV for each Cu atom in our test against measurement. So it makes Cu₂O unstable against CuO and Cu, though the real one is stable.", "r²SCAN puts Cu's and Ag's filled d levels too high, so such a compound's gap is typically 0.8 to 1.5 eV too narrow, and can close."], "caution": "Some of these results are doubtful; see the notes after them.", "values": {"host_band_gap_eV": 1.86, "stable_charges": [-1, -2, -3], "further_charges_may_be_stable": true, "transition_levels": [{"charges": "-1/-2", "above_valence_band_eV": null, "below_conduction_band_eV": null}, {"charges": "-2/-3", "above_valence_band_eV": 1.15, "below_conduction_band_eV": 0.72}], "formation_energy_with_fermi_level_at_valence_band_top_eV": {"-1": null, "-2": 5.28, "-3": 6.42}, "formation_energy_with_fermi_level_in_mid_gap_eV": 3.41, "growth_for_these_energies": {"favours_the_defect": "most", "chemical_potentials_from_elements_at_0_K_eV": {"In": -2.31}, "in_equilibrium_with": ["the phases into which the crystal would decompose, in its place", "elemental Cu", "solid CuO from the Materials Project", "solid In₂O₃ from the Materials Project"]}, "unpaired_electrons": {"-2": 1, "-3": 0}}, "structure": {"cell": {"a": 3.132, "c": 11.548}, "sites": [["Cu", "2d", "1/3", "2/3", 0.2584], ["In", "1a", 0, 0, 0], ["Ga", "1b", 0, 0, 0.5], ["O", "2d", "1/3", "2/3", 0.0992], ["O", "2d", "1/3", "2/3", 0.4177]], "relaxed_in": "r²SCAN", "starting_structure": "a calculated one from the Open Quantum Materials Database"}, "ground_state": {"method": "r²SCAN", "program": "our DFT code", "energy_above_hull_meV_per_atom": 66, "magnetic_order": "none"}, "notes_on_the_results": {"notes": ["Aligned by the mean electrostatic potential, HSE06's valence-band top lies 0.80 eV below r²SCAN's, and its conduction-band bottom 0.24 eV above r²SCAN's, whose gap is 0.83 eV with the supercell's settings. Unless it is said below, a deep level stays put while those edges move, so its depth changes by that edge's shift.", "The level (−1/−2) isn't given: a further hole may well be held like the one before it, but this method can't show how deeply. At the level (−2/−3) the hole is localised on a single Cu (one with 2 O neighbours), though it is at the point of spreading. Its energy is taken from the orbital that it empties, in the distorted cell with that orbital filled, since r²SCAN would spread it out, and moves with the valence-band top from r²SCAN to HSE06. In our tests holes that spread this far over their neighbours came out 0.2 to 0.3 eV too deep in a cell of the usual size. It isn't known whether the defect can turn positive.", "At a charge of −3, its 6 nearest O (at first 2.14 Å away) move about 0.1 Å outwards. At a charge of −2 the defect has the localised hole. 34% of its orbital is on one Cu, with 22% in all on three more Cu, up to 5.4 Å away. The first Cu's 2 bonds to O, of 1.78 to 1.84 Å, shorten by 0.01 Å.", "These energies put the crystal 66 meV per atom above its competing phases of other formulas, so it is taken as level with them, which narrows the chemical potentials' range or fixes them.", "The following capture's numbers are only for information, and aren't settled, since the carrier is loosely trapped, and in GaN such a one's emission came out 0.8 eV too low. At a charge of −2 the defect can capture an electron from the conduction-band bottom, which frees 0.72 eV. The atoms then move, by 1.7 amu^½ Å in mass-weighted distance, and give 0.31 eV to phonons, so the emission peaks at 0.40 eV. Of that relaxation, 0.17 eV is the correction for the cell's size, mostly for the ions' polarisation beyond it. The motion and its forces are only those within the cell. By the forces that set off that motion, the phonons' mean energy is 61 meV, and so the Huang–Rhys factor is 5.1. That makes the band 0.32 eV wide at half its height in the cold, and 0.36 eV at 300 K. The two states' parabolas cross 0.13 eV up, which is the classical barrier to capture without light. Any error in HSE06's gap passes into these energies.", "These further numbers aren't settled. A state at a charge of −1 isn't counted, since this method can't put a further, loosely held hole on the same footing as the trapped first one. If it is counted, then by r²SCAN's own states, at −1, −2 and −3, without the trapped one, (−1/−2) lies 0.54 eV above the valence-band top. A carrier in a wide orbital is counted from its band edge there, and moves with it from r²SCAN to HSE06. The energy of so spread a hole depends on the cell. At its one k-point, the perfect crystal's highest filled level lies 0.02 eV below the valence-band top.", "Whether the perfect crystal traps a hole as deeply isn't known. Whether a charge more positive than −1 is stable isn't known, since that turns on an energy that this method can't give.", "These numbers aren't settled, and are only for information. With the Fermi level at the valence-band top, the formation energy came out at 4.78 eV or less at a charge of 0 and 5.03 eV or less at −1. A bound isn't a run's energy, but that of the next charge with a weakly bound carrier added.", "O₂ is taken as no richer than at 1000 K and 1 bar, and all else is at 0 K. No growth is in equilibrium with so unstable a crystal. Its own atoms' chemical potentials are on average 0.07 eV higher than those that are used, and one element's may be many times that, which would shift the formation energies, but not the levels.", "The size correction reaches 2.6 eV, so the energy at a charge of −3 is less sure."]}, "run_times": {"this_property": ["Our DFT code, r²SCAN single point (8 atoms, 144 k-points): 7 s on 4 vCPUs (Intel Xeon Platinum 8488C).", "Our DFT code, HSE06 single point with band energies (8 atoms, 225 k-points, bands at 3 k-points): 48 s on 16 vCPUs (AMD EPYC).", "Our DFT code, r²SCAN single point with band energies (8 atoms, 225 k-points, bands at 4 k-points): 7 s on 4 vCPUs (AMD EPYC).", "Our DFT code, r²SCAN DFPT Γ-point phonons, permittivity and Born charges with their ground state (8 atoms, 225 k-points, further k-points of its own for the field's response): 33 s on 16 vCPUs (AMD EPYC).", "pydefect, finite-size charge corrections, 28 runs: 2 to 7 s each on 4 vCPUs, summing to 76 s.", "Its runs, timed or not, include those on the perfect crystal, and any on an element, but not those behind its hull of competing phases."]}}